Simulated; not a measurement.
{"property": "XPS core-level shifts at a defect", "host": "rock-salt MgO", "formula": "MgO", "space_group": "Fm-3m", "defect": "an interstitial O", "symbol": "O_i(0)", "charge": 0, "series": ["Core-level shifts of the host's atoms around native defects in rock-salt MgO"], "method": "Every value is calculated by DFT, and not measured, in the plane-wave PAW program VASP 6.6.1. The cell has 160 sites, on a lattice from r²SCAN in our DFT code, with one mean-value k-point, a cutoff of 410 eV and the PAW files Mg_GW and O. The start is the lowest state of this charge in an earlier search of many sites, shapes and spins, in r²SCAN and HSE06. Its relaxation is in the meta-GGA r²SCAN, as a closed shell. That state's bonds, charges and core levels are used to choose at most three atoms, within 5.5 Å of the defect. On that structure, r²SCAN, the screened hybrid HSE06 and the GGA PBEsol give each one's binding energy as the difference of two total energies (ΔSCF), without and with a whole core hole. Its electron leaves the cell, the valence electrons relax, and the atoms and the other core electrons are held. The hole has no spin, and there is no spin–orbit coupling. Such an energy holds a constant of the PAW file, so only its shift is given, from a reference in the same supercell. Our own code aligns each cell with the perfect one by its far atoms' core levels, and takes out the potential of a charged defect's images, as Kumagai and Oba's point charges (Phys. Rev. B 89, 195205) in the crystal's calculated static permittivity. Bader charges are from critic2, with the smooth valence density summed in the whole density's basins, so they can differ from all-electron ones. The warm-ups start from neutral atoms' density, which in a charged cell draws a harmless warning from VASP's mixer (BRMIX).", "definitions": "A positive shift is to a higher binding energy. It's that between two peaks of one sample, with one Fermi level, in the limit of few defects. A defect that moves the Fermi level also moves all the peaks together, which isn't counted. A charged defect's own potential is counted, with no screening by free carriers or by a nearby defect of the other sign. The initial-state part is from the Kohn–Sham core level in the ground state, and the screening part is the rest, which is negative where the electrons screen the hole better than at the reference. The final state is the one that an SCF with a closed shell reached, and there are no satellites, widths or intensities. Few atoms lie beside a dilute defect, so a shift doesn't show that its peak could be seen. A small v is a vacancy.", "lab_check": "This method missed its lab check, whose mark was a mean miss of 25%. On 36 shifts of a host's atom with one or two known bonds changed, r²SCAN's mean miss was 0.63 eV, or 56% of the measured shifts' mean size (59% in HSE06 and 52% in PBEsol). Of the 34 that were measured at 0.3 eV or more, it gave 33 the right sign and 1 almost no shift, but it gave the smaller shift of Si–H in silicon the wrong sign. All are lines of O, C, Si, Ge or As, so no metal's line was checked, and none was measured at a lone defect in a bulk crystal. They are of the same bond at a surface, at an interface or in a film, where its strain, screening and charge differ. Our shift was too large in 13 of the 14 where our defect was charged (mostly O–H), and too small in 15 of the 22 where it was neutral. On 6 shifts between two forms of a guest, mostly in heavily doped or implanted samples, r²SCAN's mean miss was 2.55 eV (89%), with every sign right. Most of that miss is from two shifts in SiO₂ between forms of opposite charge, which it made about 2.5 times too large.", "known_error": "In our tests in r²SCAN, a cell about twice as large moved 35 shifts at 16 charged defects by a mean 0.02 eV (1.5% of their mean size) and at most 0.08, and 12 shifts at 6 neutral ones by a mean 0.04 eV (6%) and at most 0.15, at a deep defect in silicon. A cutoff of 600 eV with harder PAW files for the light elements moved 20 shifts by a mean 0.01 eV (0.7%). Like atoms' core levels in the perfect cells differ by up to 0.04 eV, and mostly by under 0.01, so a shift of under 0.1 eV means little. Searching 47 defects again, with three times the random moves, found a state that was over 0.1 eV lower at 5 of their 154 stable charges (3%), all in oxides.", "lines": [{"line": "O 1s", "atom": "O1", "which": "part of the defect itself, on no site of O's own or sharing one", "neighbours_in_r²SCAN": "1 O at 1.43 Å and 3 Mg at 1.92 Å", "Bader_charge_in_r²SCAN_e": -0.85, "against": "the line of O in the perfect crystal", "shift_eV": {"r²SCAN": 1.9, "HSE06": 2.11, "PBEsol": 1.84}, "agreement_between_methods": "The three methods agree on the sign. They span 0.27 eV, or 14% of their mean size.", "parts_in_r²SCAN_eV": {"initial_state": 1.62, "screening": 0.28}, "alignment_and_images_included_in_r²SCAN_eV": 0.05, "reference_sites_in_r²SCAN": [{"neighbours": "6 Mg at 2.10 Å", "Bader_charge_e": -1.67}]}, {"line": "O 1s", "atom": "O17", "which": "of the O at and around the defect, the one with the largest negative initial-state shift, which is on or near a site of its own, 3.7 Å from the nearest part of the defect", "neighbours_in_r²SCAN": "6 Mg at 2.05 to 2.17 Å and 1 O at 2.53 Å", "Bader_charge_in_r²SCAN_e": -1.66, "against": "the line of O in the perfect crystal", "shift_eV": {"r²SCAN": -0.24, "HSE06": -0.24, "PBEsol": -0.22}, "agreement_between_methods": "The three methods agree on the sign. They span 0.02 eV, or 9% of their mean size.", "parts_in_r²SCAN_eV": {"initial_state": -0.23, "screening": -0.01}, "alignment_and_images_included_in_r²SCAN_eV": 0.05, "reference_sites_in_r²SCAN": [{"neighbours": "6 Mg at 2.10 Å", "Bader_charge_e": -1.67}]}], "structure_in_r²SCAN": {"shape": "One O lies 0.71 Å from a 6-fold site of O, with 1 O at 1.43 Å and 3 Mg at 1.92 Å.", "largest_force_eV_per_Å": 0.01, "nearest_and_most_shifted_atoms": {"columns": "atom, x, y and z (Å from the defect's middle), Bader charge (e), and initial-state shift (eV; Mg 2p and O 1s) from its own site in the perfect crystal, or for one of the defect's own atoms from its reference", "rows": ["O1 0.000 0.000 0.000 -0.85 +1.62", "O2 0.826 -0.826 -0.823 -0.85 +1.62", "Mg3 -1.837 -0.397 -0.396 +1.66 -0.13", "Mg4 0.398 1.838 -0.395 +1.66 -0.13", "Mg5 0.395 -0.396 1.838 +1.66 -0.13", "O6 -1.769 1.769 -0.404 -1.66 -0.23", "O7 0.405 1.769 1.769 -1.66 -0.23", "O8 -1.770 -0.405 1.770 -1.66 -0.22", "Mg9 0.430 -0.428 -2.660 +1.66 -0.13", "Mg10 2.662 -0.427 -0.426 +1.66 -0.13", "Mg11 0.427 -2.662 -0.427 +1.66 -0.13", "Mg12 -1.702 1.701 1.701 +1.67 -0.03", "O13 -1.678 -0.413 -2.504 -1.67 +0.09", "O14 0.415 1.680 -2.503 -1.67 +0.09", "O15 2.503 -0.412 1.682 -1.67 +0.09", "O16 0.410 -2.504 1.681 -1.67 +0.09", "O17 0.421 -2.593 -2.592 -1.66 -0.23", "O18 2.595 -0.419 -2.592 -1.66 -0.22", "O19 2.594 -2.594 -0.419 -1.66 -0.23"]}, "primitive_cell_Å": ["2.1019 -2.1019 0.0000", "-2.1019 0.0000 -2.1019", "2.1019 2.1019 0.0000"], "supercell_matrix": [[1, 4, 5], [-1, -2, 3], [3, -2, -1]], "nearest_image_Å": 12.6}, "run_times": ["r²SCAN relaxation in VASP, with core levels and a triplet's single point (161 atoms): 647 s on 16 vCPUs (AMD EPYC).", "r²SCAN relaxation of the perfect cell in VASP, with core levels and Bader charges (160 atoms): 262 s on 16 vCPUs (AMD EPYC).", "r²SCAN single point in VASP, and its Bader charges in critic2, 2 runs (160 to 161 atoms): 203 to 300 s each on 16 vCPUs (AMD EPYC).", "r²SCAN single points without a core hole and with each, in VASP, from a semilocal warm-up, 2 runs (160 to 161 atoms): 268 to 367 s each on 16 vCPUs (AMD EPYC).", "HSE06 single point without a core hole, in VASP, from a semilocal warm-up, 2 runs (160 to 161 atoms): 462 to 513 s each on 16 vCPUs (AMD EPYC).", "HSE06 single point with a core hole, in VASP, from a semilocal warm-up, 3 runs (160 to 161 atoms): 480 to 730 s each on 16 vCPUs (AMD EPYC, Intel Xeon).", "PBEsol single points without a core hole and with each, in VASP, from a semilocal warm-up, 2 runs (160 to 161 atoms): 115 to 284 s each on 16 vCPUs (AMD EPYC, Intel Xeon).", "PBEsol single point without a core hole, in VASP, from a semilocal warm-up (160 atoms): 59 s on 16 vCPUs (AMD EPYC)."]}